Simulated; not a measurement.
{"formula": "Tl3ErBi2S6", "space_group": "C2/m", "property": "refractive index and optical absorption", "method": {"name": "r²SCAN+rVV10 by independent particles, moved to HSE06's gap, without excitons, local fields, phonons or spin–orbit coupling", "program": "our DFT code", "known_error": "We have no test with 4f electrons held in the core, and in our tests on 54 other crystals with direct gaps over 1.2 eV, it missed the refractive index measured below the gap by 3% on average."}, "notes": ["If p, d or f levels of Tl and Bi form a band edge, spin–orbit coupling mixes them, which can brighten a weak or forbidden transition, though not one that parity forbids, and can shrink the spread between polarisations. The 4f electrons of Er are held in the core, so every transition from or to them is missing, and the real crystal can absorb light below these onsets.", "The onsets share the error of HSE06's gap. In our tests on 56 compounds of Tl, Pb or Bi, HSE06 without spin–orbit coupling missed the measured gap by 0.5 eV on average, and was usually too wide.", "Coordinates of k are in the reciprocal axes of the conventional cell.", "The remaining notes are on the crystal's structure and ground state.", "Er is calculated as trivalent, with its 4f electrons held in the core, so their moment and levels are left out. Its PAW file is pslibrary's, regenerated with an added f projector that was set by agreement with VASP.", "Without spin–orbit coupling, the gap in r²SCAN+rVV10 of a compound of Pb, Bi or Po can be far wider than the real one, as it is in PbTe and Bi₂Te₃.", "With spin–orbit coupling a gap in r²SCAN+rVV10 is usually too narrow, so it needn't be nearer the real one than the gap without.", "The ground state's values with spin–orbit coupling are our DFT code's without it, plus the changes that VASP finds in r²SCAN, since our DFT code can't add it with our PAW files that hold 4f electrons in the core."], "caution": "Some of these results are doubtful; see the notes after them.", "values": {"refractive_index_at_long_wavelengths": 3.16, "electronic_permittivity": 9.97, "refractive_index_at_589_nm": 3.79, "refractive_index_at_589_nm_by_polarisation": {"along b": 3.77, "at 48° from c": 3.78, "at 31° from a": 3.81}, "birefringence_at_long_wavelengths": 0.046, "birefringence_at_589_nm": 0.039, "abbe_number": null, "onset_of_direct_absorption_at_1_per_μm_eV": 2.13, "onset_above_band_gap_eV": 0.64, "onset_of_direct_absorption_at_10_per_μm_eV": 2.56, "direct_absorption_at_589_nm_per_μm": 0.57, "efficiency_of_an_ideal_solar_cell_0.5_μm_thick_by_direct_absorption_percent": 13.0}, "structure": {"cell": {"a": 7.018, "b": 12.157, "c": 7.746, "beta": 107.55}, "sites": [["Tl", "2a", 0, 0, 0], ["Tl", "4g", 0, 0.3322, 0], ["Er", "2d", 0, 0.5, 0.5], ["Bi", "4h", 0, 0.1665, 0.5], ["S", "4i", 0.2466, 0, 0.7074], ["S", "8j", 0.2296, 0.3386, 0.7059]], "relaxed_in": "r²SCAN+rVV10", "starting_structure": "a calculated one from the Alexandria database"}, "ground_state": {"method": "r²SCAN+rVV10", "program": "our DFT code", "energy_above_hull_meV_per_atom": 0, "magnetic_order_without_4f_moments": "none"}, "notes_on_the_results": {"notes": ["Every transition is moved up by 0.33 eV, which makes the least direct gap 1.93 eV, as in HSE06. The band gap in HSE06 is 1.49 eV, and without phonons nothing is absorbed between the two.", "The transition across r²SCAN+rVV10's least direct gap, at the zone-boundary point k = (0, 1, 0), is forbidden or nearly so: its Kane energy 2|p|²/m is under 0.01 eV. The first transition at that point whose mean Kane energy is 1 eV or more lies 0.13 eV higher.", "Some polarisation reaches 1 per μm at 2.09 eV, and at 2.27 eV all of them do, a spread of 0.17 eV. The first polarisation lies along a and the last nearly perpendicular to the ab plane, 84° apart.", "Up to 9 eV, the mean ε₂, smoothed by 0.1 eV, has a peak of 21 at 3.9 eV.", "Light of 589 nm lies above the direct gap, so the index there is the real part of a complex one, which we haven't tested and which can change fast with the wavelength. The mean index rises by 0.6056 from 656 to 486 nm, for an Abbe number of 4.6, which doesn't count, since the crystal absorbs at or near those wavelengths.", "Sunlight (AM1.5G) offers 29.4 mA/cm² above the band gap of 1.49 eV, of which a film 500 nm thick on a mirror, with no reflection at its front, absorbs 12.1 by direct transitions. With only the radiative loss of a perfect absorber with that gap, a film's efficiency would be 13.0%. With so indirect a gap a real film also absorbs with a phonon's help, as silicon does, and could be far more efficient.", "Spin–orbit coupling, which is left out, narrows the least direct gap by an estimated 0.32 eV, and may move the onsets by as much. The absorption at 589 nm could then be much stronger. A solar cell's efficiency could be far from this one.", "The remaining notes are on the crystal's structure and ground state.", "The ground state's band edges weren't searched for again with spin–orbit coupling, so its gap with that may be too wide."]}, "run_times": {"this_property": ["Our DFT code, HSE06 single point with band energies (12 atoms, 48 k-points, bands at 2 k-points): 2.8 min on 16 vCPUs (Intel Xeon).", "Our DFT code, r²SCAN+rVV10 single point with independent-particle optics (12 atoms, 4×4×4 k-mesh, 120 bands, k·p interpolation between the k-points): 1.9 min on 4 vCPUs (Intel Xeon).", "Our DFT code, r²SCAN+rVV10 single point with independent-particle optics (12 atoms, 4×4×4 k-mesh, 1 k-point for the optics, 27 empty bands): 45 s on 4 vCPUs (Intel Xeon).", "Together these used 55 vCPU-minutes."]}}